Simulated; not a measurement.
{"defect": "interstitial O", "stack": "amorphous HfO₂ between TiN(001) electrodes with 5.2 more O per nm²", "series": ["Interstitial O, in a stack of amorphous HfO₂ between TiN(001) electrodes with 5.2 more O per nm², by its depth", "Interstitial O inside the electrode, for amorphous HfO₂ between electrodes, by the electrode"], "model": "The clean cell has 301 atoms and an area of 116 Å², with sides of 10.8 and 10.8 Å. It repeats the electrode and the oxide with no vacuum, so it's a shorted capacitor with two interfaces, whose outer planes of metal are 20.0 Å apart. The electrode is 5 atomic planes of rock-salt TiN(001). It has r²SCAN's lattice. The oxide has 6 O atoms beyond its formula for each interface. So thin a glass lies partly in layers along the electrodes. In r²SCAN this glass's bands lie about 0.3 eV higher in its middle than near its faces, which a charged defect feels, and which the given edges average out. The learned potential PET-MAD melted the oxide and cooled it over 19 ps to its bulk's density, with springs that kept the electrode whole and the layers from mixing. r²SCAN took the lowest of 3 such stacks, tried 14 local disturbances on it (none of the last round lowered it by over 0.06 eV), and relaxed its atoms and period. It is one model, and a real interface has many structures. A barrier comes from a straight line through the oxide's inner potentials, extended towards the metal, though in a glass they can bend. ", "method": "Plane-wave PAW DFT, with waves that fade out about a cutoff of 510 eV and end at 561, a shifted 2×2×1 k-mesh and 0.2 eV of Gaussian smearing, extrapolated to none. The meta-GGA r²SCAN relaxed all the atoms. The screened hybrid HSE06, the meta-GGA LAK and the GGA PBEsol are single points on its structures. Each functional's last run had a search for lower electronic states, and a free spin unless a note says otherwise. A hybrid gives the oxide the widest gap of these, and is the least suited to the metal. The learned potential PET-MAD tried it in 14 voids of this region, and relaxed 40 more starts around the best. r²SCAN relaxed 5 of the resulting forms. Before r²SCAN's lowest form was chosen, another learned potential relaxed 64 distortions of the best so far, and r²SCAN relaxed 3 of the new forms that it gave. The lattice is the clean stack's. Every formation energy includes r²SCAN's step to a 4×4×1 mesh, which is +0.07 eV. The oxide's band edges are its bulk's in the same functional, lined up by the potential at its inner atoms. A glass's lie in the tails of its bands. The cell is neutral, so any charge on the defect comes from the electrodes, whose Fermi level sets it. Every value is for this cell's 8.6 × 10¹³ defects per cm², with no correction to a lone defect. Inside the oxide that density favours smaller charges, lowers a positive defect's levels and raises a negative one's. No value has vibrations or temperature.", "known_errors": "Against 10 measured barriers for electrons, in stacks with stoichiometric interfaces, HSE06 was 1.34 eV off on average (42% of their size), mostly too low. That failed our check, as it did no better between like cases than predicting no change. Against 8 measured barriers for electrons, in stacks with oxidised interfaces, HSE06 was 0.80 eV off on average (25% of their size), mostly too low. That failed our check, as it did no better between like cases than predicting no change. A defect's shift of the barrier had the measured sign in 9 of 9 cases in HSE06, as a median over sites, though 7 of those medians were under 0.1 eV. No formation energy or size of a shift was checked. Where this model's barriers differ from a real gate's, a defect inside the oxide can take another charge there, and its energy differs by about its charge times that. In r²SCAN, doubling the cell's area (at one k-point) lowered the formation energies of charged defects inside the oxide by 0.07 to 0.21 eV in HfO₂ (four cases, averaging 3.5% of their mean size) and by 0.4 to 0.5 eV in SiO₂ (three, 23%). It moved two in amorphous Al₂O₃ by −0.1 and +0.7 eV, the second of which had rebuilt the small cell's glass, and two at an interface by up to 0.06 eV. A harder search, from other random starts, agreed within 0.02 eV in 22 of 23 sampled cases, and lowered one O vacancy in a glass by 1.4 eV (23%). Both used only PET-MAD. Further starts from another learned potential lowered 5 of 50 cases by over 0.1 eV, by a median of 0.4 eV (19%) and up to 4.8, and the method says whether this case had those. No search annealed, so a lower form can still be missed, above all in a glass.", "notes": ["The barrier's shift is this form's, and not the defect's in general. In r²SCAN another form, in which no atom has left its site, is 1.09 eV higher, and at this cell's density shifts it by +0.04 eV instead of −0.09."], "conventions": "A formation energy exchanges atoms with O₂ molecules. Edges and peaks count from the Fermi level, and the near atoms' places from the defect, with z rising through the oxide from interface 1 to 2. The barrier runs from the Fermi level to the oxide's conduction edge. The bands' shift fades towards a far electrode because the two are shorted. The barrier's shift follows that of the bands back to the nearer interface, and a positive one raises the electrode's effective work function.", "formation_energy_eV": {"HSE06": 0.67, "LAK": 0.62, "r²SCAN": 0.48, "PBEsol": 0.32}, "shift_of_that_barrier_eV": {"HSE06": -0.11, "LAK": -0.1, "r²SCAN": -0.09, "PBEsol": -0.07}, "agreement_of_the_functionals": {"formation_energy": "the same sign in all, with a spread of 0.35 eV, or 67% of its mean size", "shift_of_the_barrier": "the same sign in all, with a spread of 0.04 eV, or 43% of its mean size"}, "relaxed_structure": {"r²SCAN": {"bonds_angstrom": {"O302": {"Ti64": 2.08, "Ti93": 2.16, "Ti94": 2.16, "Ti102": 2.2, "Ti86": 2.2}}, "new_bonds_between_host_atoms_angstrom": {"N82–N122": 1.34, "N82–Ti125": 1.98, "N82–Ti129": 1.94}, "broken_bonds_angstrom": {"Ti64–N82": 4.93, "N82–Ti86": 4.17, "N82–Ti93": 3.59, "N82–Ti94": 5.15, "N82–Ti116": 2.87, "N122–Ti125": 2.92, "N122–Ti129": 2.85}, "largest_move_of_a_host_atom_angstrom": {"within 5 Å": 3.23, "beyond": 0.21}, "near_atoms_angstrom": {"O302": [0.0, 0.0, 0.0], "Ti64": [0.03, 0.0, -2.08], "Ti93": [0.49, -2.1, 0.14], "Ti94": [-2.12, -0.38, 0.11], "Ti102": [2.14, 0.41, 0.23], "Ti86": [-0.38, 2.16, 0.14], "N122": [1.49, 0.77, 2.12], "Ti116": [-0.18, 0.03, 2.8], "N60": [-2.05, -0.41, -1.98], "N54": [-0.39, 2.08, -1.98], "N70": [2.1, 0.42, -1.97], "N59": [0.44, -2.01], "N89": [-1.62, -2.46, 0.18], "N83": [-2.46, 1.66, 0.12], "N111": [0.49, -1.97, 2.18], "N112": [-2.03, -0.37, 2.18], "N99": [2.52, -1.68, 0.04]}}}, "other_minima_without_the_electronic_search": {"r²SCAN": [{"eV_higher": 0.1, "bonded_to": "five Ti"}, {"eV_higher": 0.16, "bonded_to": "five Ti"}, {"eV_higher": 1.09, "bonded_to": "four Ti"}]}, "electrons": {"HSE06": {"bader_charges": {"O302": -1.44, "Ti64": 1.89, "Ti93": 1.98, "Ti94": 1.97, "Ti102": 1.99, "Ti86": 1.99}, "their_changes_from_the_clean_stack": {"Ti64": 0.04, "Ti93": 0.03, "Ti94": 0.01, "Ti102": 0.01, "Ti86": 0.03}, "spin_on_the_near_atoms_muB": 0.0, "shift_of_the_oxide's_bands_eV_by_distance_from_that_interface": {"4 Å": -0.07, "7 Å": -0.07, "10 Å": -0.04, "13 Å": -0.02, "16 Å": 0.0}}, "LAK": {"bader_charges": {"O302": -1.43, "Ti64": 1.91, "Ti93": 1.99, "Ti94": 1.98, "Ti102": 1.99, "Ti86": 1.99}, "their_changes_from_the_clean_stack": {"Ti64": 0.04, "Ti93": 0.02, "Ti94": 0.01, "Ti102": 0.0, "Ti86": 0.02}, "spin_on_the_near_atoms_muB": 0.0, "shift_of_the_oxide's_bands_eV_by_distance_from_that_interface": {"4 Å": -0.06, "7 Å": -0.06, "10 Å": -0.04, "13 Å": -0.02, "16 Å": 0.0}}, "r²SCAN": {"bader_charges": {"O302": -1.41, "Ti64": 1.85, "Ti93": 1.93, "Ti94": 1.92, "Ti102": 1.93, "Ti86": 1.93}, "their_changes_from_the_clean_stack": {"Ti64": 0.04, "Ti93": 0.02, "Ti94": 0.01, "Ti102": 0.01, "Ti86": 0.02}, "spin_on_the_near_atoms_muB": 0.0, "shift_of_the_oxide's_bands_eV_by_distance_from_that_interface": {"4 Å": -0.06, "7 Å": -0.05, "10 Å": -0.03, "13 Å": -0.01, "16 Å": 0.0}}, "PBEsol": {"bader_charges": {"O302": -1.35, "Ti64": 1.75, "Ti93": 1.82, "Ti94": 1.82, "Ti102": 1.83, "Ti86": 1.83}, "their_changes_from_the_clean_stack": {"Ti64": 0.04, "Ti93": 0.02, "Ti94": 0.01, "Ti102": 0.01, "Ti86": 0.03}, "spin_on_the_near_atoms_muB": 0.0, "shift_of_the_oxide's_bands_eV_by_distance_from_that_interface": {"4 Å": -0.05, "7 Å": -0.04, "10 Å": -0.03, "13 Å": -0.01, "16 Å": 0.01}}}, "run_times": ["survey of an interstitial's places with the learned potential PET-MAD (302 atoms): 104 s on 16 vCPUs (Intel Xeon).", "search of the defect's forms with the learned potential PET-MAD (302 atoms): 512 s on 16 vCPUs (AMD EPYC).", "relaxation with r²SCAN, 9 runs (301 to 302 atoms): 154 to 805 s each on 16 vCPUs (AMD EPYC).", "single point with r²SCAN, 4 runs (301 to 302 atoms): 286 to 1,299 s each on 32 vCPUs (AMD EPYC).", "relaxations with a learned potential, and not DFT (302 atoms): 14 s on one shared H100.", "single point with HSE06 (301 atoms): 254 s on one H200.", "single point with HSE06 (302 atoms): 306 s on one H100.", "single point with LAK, 2 runs (301 to 302 atoms): 704 to 1,753 s each on 32 vCPUs (AMD EPYC).", "single point with PBEsol, 2 runs (301 to 302 atoms): 631 to 1,017 s each on 32 vCPUs (AMD EPYC)."]}